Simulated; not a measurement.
{"what": "The passage of one W atom through monolayer 1T-PtSe₂ with no defect.", "series": ["Metals through monolayer 1T-PtSe₂ with no defect (the metal changes)", "W through openings in monolayer 1T-PtSe₂ (the opening changes)", "W through sheets with no defect (the sheet changes)"], "method": "Plane-wave PAW DFT in our DFT code, with a smooth cutoff about 570 eV, Gaussian smearing of 0.01 eV, a dipole correction and a search for lower electronic states at each minimum and top. Structures, and every value that names no other method, are from r²SCAN+rVV10 on Γ alone, at its own lattice constant. The values of HSE06+rVV10, rev-vdW-DF2, RPBE are single points at those structures, and not their own minima or saddles. HSE06's rVV10 has our DFT code's own fitted damping. RPBE has no dispersion. Each value under energies includes the change that r²SCAN+rVV10 gave on a Γ-centred 3×3 k-mesh. The periodic cell is neutral, with one guest, and the sheet free-standing, with no substrate, metal film or field. Energies are static, with no zero-point or thermal terms, and with collinear spin and no spin–orbit coupling.", "search": "The learned potential PET-MAD-S 1.6 proposed the structures: it dropped the atom on up to ten spots of each face (or of one, where they're alike) and put it at 16 random places in the sheet, all within 2.4 Å of the cell's middle, and relaxed 4 ways through, of which 1 had its minima relaxed in DFT. The minima and tops given here were then relaxed in r²SCAN+rVV10, with every atom free and the cell fixed, the tops by a climbing elastic band. The atom was also dropped on any of the usual sites that those lacked in r²SCAN+rVV10 itself. The path is the lowest over all those hops, which may be joined through copies by symmetry. Hops that looked far lower than the highest weren't climbed. No search was made for a path on which one of the sheet's atoms goes on in the guest's place, so a lower route may exist. Bands were split at their relaxed dips, which then count as stops. The landings and the path were chosen on the coarser k-mesh. In choosing the deepest minimum, two more within 0.15 eV of the lowest were also compared on the finer one.", "lab_check": "The barriers are unchecked, as we found no measured one for a metal's passage through a known opening. Against related measurements, mostly on supported sheets or bulk crystals, r²SCAN+rVV10 missed two of our marks. Taking a top under the free atom's energy plus 0.3 eV as passable, it gave 4 of 5 reported outcomes (3 of them inferred with DFT's help), but not the only one that was blocked, Au at bilayer silica. For K on graphene it gave a binding 46% (0.46 eV) stronger, and a height just over 7% lower, than those on graphite, against marks of 25% and 7%. It met our marks on 6 bond lengths in graphene's holes (1.2% off on average; 4 are EXAFS fits of N-doped carbon powders) and on adatoms' sites and magnetism (5 of 6 right, but not Co's site).", "known_errors": "The search can miss a lower path or minimum. A second one, with other random starts and twice the effort, moved 5 of 58 random cases' barriers by over 0.1 eV: one down by 0.4 eV (53%), and four up by 8 to 14%. Another learned potential led DFT to a barrier over 0.1 eV lower in 2 of 27 (by 4 to 5%), and to such a deeper minimum in 1 of 28 (by 7% of its binding). Cells about twice as large moved 10 barriers by 0.05 eV on average (1.5% of their mean, but 45% of the smallest), and their binding energies by up to 7%, though the cases that depend most on the k-mesh weren't among them. In 4 cases VASP, on the same structures, differed by up to 0.02 eV in the barrier (at most 8%) and up to 0.13 eV in the binding energy (29% of that one).", "definitions": "A minimum counts if the guest has pulled none of the sheet's atoms from its place, or else only where no other was found. A landing is the lowest such one that an atom dropped from that side relaxed into, which can lie within the sheet, or at which the proposed paths stopped at over 1.8 Å from the middle on that side, if the way from there has the same top. A barrier is the path's top over that landing, so it leaves out the energy to get away again afterwards. The binding energy is the free atom's and the empty sheet's, less that of the deepest minimum that counts, which needn't lie on the path. A height is over the sheet's middle plane, as that lies about the atom. The solid metal is bcc W. Where the atom slides on from such a landing, over humps of under 0.1 eV, to a minimum that still lies over 0.2 Å on its side, that is the landing instead.", "doubts": ["Some of these results are doubtful; see the notes after them."], "empty_sheet": {"cell": "Pt16Se32", "unstrained_lattice_constant_A": 3.684, "faces_are_alike": true, "widest_straight_channel_radius_to_the_nuclei_A": 1.22, "cell_moment_muB": {"r²SCAN+rVV10": 0.0, "HSE06+rVV10": 0.0, "rev-vdW-DF2": 0.0, "RPBE": 0.0}, "highest_filled_and_lowest_empty_level_from_the_upper_vacuum_eV": {"r²SCAN+rVV10": [-5.87, -4.3], "HSE06+rVV10": [-6.06, -4.14]}}, "free_atom_moment_muB": {"r²SCAN+rVV10": 6.0, "HSE06+rVV10": 6.0, "rev-vdW-DF2": 6.0, "RPBE": 6.0}, "outcome": "From above the atom can stop at a height of 0.7 Å, but a way that never rises more than 0.1 eV above that leads on to a minimum that is 0.17 eV lower, in r²SCAN+rVV10 on the coarser k-mesh. So that minimum is taken as the landing. In its deepest minimum the guest has taken the site of one Pt, which it has pushed 2.0 Å away. That minimum still counts, as that atom keeps at least half of its bonds.", "energies": {"barrier_from_above_eV": {"r²SCAN+rVV10": 1.06, "HSE06+rVV10": 0.91, "rev-vdW-DF2": 0.92, "RPBE": 1.01}, "binding_energy_eV": {"r²SCAN+rVV10": 5.49, "HSE06+rVV10": 5.36, "rev-vdW-DF2": 6.01, "RPBE": 5.04}, "top_over_the_free_atom_eV": {"r²SCAN+rVV10": -4.43, "HSE06+rVV10": -4.45, "rev-vdW-DF2": -5.09, "RPBE": -4.04}, "deepest_minimum_over_the_solid_metal_eV": {"r²SCAN+rVV10": 2.87}, "top_over_the_solid_metal_eV": {"r²SCAN+rVV10": 3.93}}, "agreement": {"barrier_from_above": "The 4 functionals span 0.15 eV (14% of r²SCAN+rVV10's value), and agree on the sign.", "binding_energy": "The 4 functionals span 0.97 eV (18% of r²SCAN+rVV10's value), and agree on the sign.", "top_over_the_free_atom": "The 4 functionals span 1.05 eV (24% of r²SCAN+rVV10's value), and agree on the sign."}, "rates": {"about": "log₁₀ of the passages a second of an atom at the upper landing, by Arrhenius's law with an assumed, and not calculated, attempt frequency of 10¹³ per second. It leaves out getting away on the far side, and the atom's leaving by easier ways.", "at_100_C": {"r²SCAN+rVV10": -1.3, "HSE06+rVV10": 0.7, "rev-vdW-DF2": 0.6, "RPBE": -0.6, "spread_in_decades": 2.0}, "at_400_C": {"r²SCAN+rVV10": 5.1, "HSE06+rVV10": 6.2, "rev-vdW-DF2": 6.1, "RPBE": 5.4, "spread_in_decades": 1.1}}, "landing_from_above": {"height_A": 0.38, "nearest_neighbours_A": {"Se": [2.39, 2.44, 2.51, 2.56], "Pt": [2.5, 3.17]}, "guest_hirshfeld_moment_muB": 1.07, "guest_bader_charge_e": 1.42, "sheet_bonds_opened": ["Pt–Se from 2.51 to 4.06 Å", "Pt–Se from 2.51 to 4.57 Å", "Pt–Se from 2.51 to 3.37 Å"], "largest_move_of_a_sheet_atom_A": 1.96, "cell_moment_muB": {"r²SCAN+rVV10": 2.0, "HSE06+rVV10": 2.0, "rev-vdW-DF2": 2.0, "RPBE": 2.0}, "highest_filled_and_lowest_empty_level_from_the_upper_vacuum_eV": {"r²SCAN+rVV10": [-5.19, -4.73], "HSE06+rVV10": [-5.39, -4.57]}}, "top_of_the_path": {"height_A": -0.46, "nearest_neighbours_A": {"Se": [2.37, 2.49, 2.51, 2.57, 2.61], "Pt": [2.58, 2.9, 3.03]}, "guest_hirshfeld_moment_muB": 0.88, "guest_bader_charge_e": 1.39, "sheet_bonds_opened": ["Pt–Se from 2.51 to 3.61 Å", "Pt–Se from 2.51 to 4.85 Å", "Pt–Se from 2.51 to 3.70 Å"], "sheet_bonds_made": ["Pt–Pt from 3.68 to 2.57 Å"], "largest_move_of_a_sheet_atom_A": 1.47, "cell_moment_muB": {"r²SCAN+rVV10": 2.0, "HSE06+rVV10": 2.0, "rev-vdW-DF2": 2.0, "RPBE": 2.0}, "about_the_moments": "On the finer k-mesh r²SCAN+rVV10 gives the cell 1.78 μB, so these moments, and the splitting of any levels, come partly from the coarser one.", "highest_filled_and_lowest_empty_level_from_the_upper_vacuum_eV": {"r²SCAN+rVV10": [-5.14, -4.91], "HSE06+rVV10": [-5.33, -4.8]}, "energy_of_bending_the_sheet_alone_eV": 5.72}, "path": {"about": "From above to below, in r²SCAN+rVV10, without the finer mesh. Energies count from the landing from above, and the images' include the smearing's entropy.", "steps": [{"minimum_eV": 0.0, "height_A": 0.38, "nearest_neighbours_A": {"Se": [2.39, 2.44, 2.51, 2.56], "Pt": [2.5, 3.17]}}, {"hop": "a copy of another by symmetry", "top_eV": 0.87, "images_height_A": [0.41, 0.27, 0.3, 0.15, -0.16, -0.31], "images_eV": [0.0, 0.48, 0.81, 0.87, 0.43, 0.01], "images_cell_moment_muB": [2.0, 2.0, 0.0, 0.0, 0.0, 0.0]}, {"minimum_eV": 0.01, "height_A": -0.31, "nearest_neighbours_A": {"Se": [2.36, 2.51, 2.51, 2.58, 2.58], "Pt": [2.58, 2.98, 2.98]}}, {"hop": "a copy of another by symmetry", "top_eV": 0.99, "images_height_A": [-0.31, -0.3, -0.46, -0.48], "images_eV": [0.01, 0.22, 0.99, 0.5], "images_cell_moment_muB": [0.0, 0.0, 2.0, 2.0]}, {"minimum_eV": 0.5, "height_A": -0.48, "nearest_neighbours_A": {"Se": [2.38, 2.5, 2.51, 2.58, 2.79], "Pt": [2.54, 2.98]}}, {"hop": "a copy of another by symmetry", "top_eV": 0.79, "images_height_A": [-0.48, -0.54, -0.59, -0.38, -0.5], "images_eV": [0.5, 0.6, 0.79, 0.09, 0.06], "images_cell_moment_muB": [2.0, 2.0, 2.0, 2.0, 2.0]}, {"minimum_eV": 0.06, "height_A": -0.49, "nearest_neighbours_A": {"Se": [2.39, 2.39, 2.52, 2.53], "Pt": [2.5]}}, {"hop": "climbed", "top_eV": 0.06, "images_height_A": [-0.49, -0.49, -0.46, -0.42, -0.38], "images_eV": [0.06, 0.06, 0.03, 0.01, 0.0], "images_cell_moment_muB": [2.0, 2.0, 2.0, 2.0, 2.0]}, {"minimum_eV": 0.0, "height_A": -0.38, "nearest_neighbours_A": {"Se": [2.39, 2.44, 2.51, 2.56], "Pt": [2.5, 3.17]}}]}, "structures": {"about": "Cartesian positions in Å, from r²SCAN+rVV10, of the guest and of 24 of the sheet's atoms about its way.", "cell": [[14.737, 0.0, 0.0], [-7.368, 12.763, 0.0], [0.0, 0.0, 17.0]], "empty": ["Pt -0.92 1.60 0.00", "Se 0.92 0.53 1.33", "Se -0.92 -0.53 -1.33", "Se -0.92 3.72 1.33", "Se -2.76 2.66 -1.33", "Pt 2.76 -4.79 0.00", "Pt 0.92 -1.60 0.00", "Se 2.76 -2.66 1.33", "Se 0.92 -3.72 -1.33", "Pt 2.76 1.60 0.00", "Se 4.61 0.53 1.33", "Se 2.76 -0.53 -1.32", "Pt 0.92 4.79 0.00", "Se 2.76 3.72 1.33", "Se 0.92 2.66 -1.33", "Pt 4.61 -1.60 0.00", "Se 4.60 -3.72 -1.33", "Se 4.61 2.66 -1.33", "Se -2.76 0.53 1.33", "Pt -0.92 -4.79 0.00", "Se 0.92 -5.85 1.33", "Pt -2.76 -1.60 0.00", "Se -0.92 -2.66 1.33", "Se -2.76 -3.72 -1.33"], "landing_from_above": ["W 1.41 -1.68 0.41", "Pt -0.93 1.63 -0.05", "Se 0.94 0.51 1.37", "Se -1.33 -0.23 -1.71", "Se -0.87 3.69 1.38", "Se -2.81 2.74 -1.31", "Pt 2.80 -4.80 0.08", "Pt 0.33 -1.90 -1.84", "Se 2.97 -2.86 1.77", "Se 1.02 -4.18 -1.61", "Pt 2.78 1.63 0.06", "Se 4.59 0.57 1.44", "Se 2.80 -0.49 -1.31", "Pt 0.95 4.81 0.06", "Se 2.77 3.75 1.40", "Se 0.95 2.69 -1.30", "Pt 4.57 -1.59 0.17", "Se 4.62 -3.69 -1.20", "Se 4.61 2.68 -1.26", "Se -2.74 0.55 1.28", "Pt -0.87 -4.79 -0.04", "Se 0.92 -5.86 1.36", "Pt -2.75 -1.55 -0.07", "Se -0.83 -2.60 1.24", "Se -2.72 -3.70 -1.35"], "top_of_the_path": ["W 1.70 -1.00 -0.64", "Pt -0.87 1.60 -0.01", "Se 1.10 0.61 1.19", "Se -0.76 -0.57 -1.25", "Se -0.93 3.73 1.30", "Se -2.72 2.65 -1.32", "Pt 2.77 -4.69 -0.15", "Pt 0.09 -2.75 0.36", "Se 2.67 -2.50 1.09", "Se 1.26 -3.34 -1.72", "Pt 2.85 1.64 -0.28", "Se 4.66 0.58 1.09", "Se 3.35 -0.14 -2.11", "Pt 0.89 4.78 -0.03", "Se 2.73 3.62 1.24", "Se 0.90 2.72 -1.46", "Pt 4.67 -1.50 -0.29", "Se 4.67 -3.68 -1.49", "Se 4.76 2.80 -1.48", "Se -2.68 0.58 1.41", "Pt -1.17 -4.98 0.53", "Se 1.01 -5.81 1.37", "Pt -2.77 -1.67 0.31", "Se -1.46 -3.00 2.12", "Se -2.78 -3.80 -0.96"]}, "notes_on_the_results": {"doubts": ["The finer k-mesh moved r²SCAN+rVV10's binding energy from 5.79 to 5.49 eV, so it probably depends on the cell's size too."]}, "run_times": ["relaxation with r²SCAN+rVV10 in our DFT code (3 atoms): 9 s on 8 vCPUs (AMD EPYC).", "starting structures, relaxed by the learned potential PET-MAD-S 1.6 (48 atoms): 30 s on 4 vCPUs (AMD EPYC).", "r²SCAN+rVV10 relaxations in our DFT code, with searches for lower electronic states, 13 runs (48 to 49 atoms): 60 to 1,590 s each on 16 vCPUs (AMD EPYC).", "a search for resting places and paths, by the learned potential PET-MAD-S 1.6 (49 atoms): 810 s on 8 vCPUs (AMD EPYC).", "r²SCAN+rVV10 climbing elastic band in our DFT code, with a search for lower electronic states at its top, 6 runs (49 atoms): 430 to 3,190 s each on 16 vCPUs (AMD EPYC, Intel Xeon).", "single points in our DFT code, with searches for lower electronic states, by r²SCAN+rVV10, rev-vdW-DF2, RPBE, 6 runs (1 to 49 atoms): 76 to 1,302 s each on 16 vCPUs (AMD EPYC, Intel Xeon 6975P-C, Intel Xeon Platinum 8488C).", "HSE06+rVV10 single point in our DFT code, started from r²SCAN+rVV10's, with searches for lower electronic states, 3 runs (1 to 49 atoms): 13 to 33 s each on one H200.", "single points in our DFT code, with searches for lower electronic states, by r²SCAN+rVV10 (48 atoms): 441 s on 16 vCPUs (AMD EPYC).", "HSE06+rVV10 single point in our DFT code, started from r²SCAN+rVV10's, with searches for lower electronic states (48 atoms): 31 s on one H100.", "r²SCAN+rVV10 relaxation of the solid metal in our DFT code (1 atoms): 15 s on 8 vCPUs (AMD EPYC)."]}